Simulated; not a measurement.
{"formula": "La3Cu2In3", "space_group": "P-62m", "property": "optical response and colour of a metal", "method": {"name": "r²SCAN", "program": "dft", "known_error": "In our tests on 21 metals, its reflectance near 633 nm missed the measured one by 4 percentage points in the median, but by 19 to 28 in copper, TiN and AuAl₂, and in an earlier test by 38 in VN."}, "notes": ["The spectrum is that of independent particles, without local fields or spin–orbit coupling. The free electrons' damping isn't calculated, but taken as 0.1 eV. The transitions between bands are smeared by 0.1 eV, and their lifetimes, which would smooth peaks and dips, are left out.", "A reflectance is a flat surface's at normal incidence, and the colour is that of its mirror reflection in daylight. They and ε are means over polarisations. The film is free-standing and has that mean ε, and the sunlight is AM1.5G. The sphere is far smaller than the wavelength, and a value for a range is a mean over photon energy.", "r²SCAN puts the filled d bands of Cu too high, so any transitions from them begin too low, in a true metal by some tenths of an eV. r²SCAN misplaces the f levels of La, so the transitions from or to them are unreliable.", "The lowest plasmon is taken as the first energy at which ε₁ rises through zero with an ε₂ under 2, or under 5 if that zero is sharp. The strongest peak of energy loss can lie far higher. Over 8 eV ε₁ often grazes zero, so the plasmon can be many eV wide, and another zero could have counted. Its energy hasn't been tested against measurement."], "structure": {"cell": {"a": 7.704, "c": 4.082}, "sites": [["La", "3f", 0.4085, 0, 0], ["Cu", "2d", "1/3", "2/3", 0.5], ["In", "3g", 0.763, 0, 0.5]], "relaxed_in": "r²SCAN", "starting_structure": "a guess, made by putting other elements into a known structure and scaling its cell"}, "values": {"unscreened_plasma_energy_of_free_electrons_eV": 3.18, "least_unscreened_plasma_energy_over_polarisations_eV": 2.48, "polarisation_of_plasmon_and_onset": "along c", "lowest_plasmon_eV": 11.98, "interband_onset_eV": null, "reflectance_percent": {"450 nm": 51, "550 nm": 56, "633 nm": 61, "650 nm": 61}, "permittivity_at_633_nm": {"ε1": -6.9, "ε2": 19}, "interband_ε2": {"0.5 eV": 45, "0.75 eV": 52, "1 eV": 50, "1.25 eV": 40, "1.5 eV": 27, "2 eV": 18, "3 eV": 9.1, "5 eV": 5.2}, "plasmonic_quality_−ε1/ε2_at_633_nm": 0.35, "colour_CIELAB": {"L*": 80, "a*": 0, "b*": 6, "C*": 6}, "sunlight_absorbed_by_an_opaque_piece_percent": 39, "daylight_through_a_10_nm_film_percent": 27, "width_of_hyperbolic_range_eV": 0.0, "absorption_of_a_small_sphere_in_water_um2_per_um3": {"400 to 700 nm": 20, "700 to 1350 nm": 4.7}, "mean_interband_ε2_from_800_to_2500_nm": 43}, "ground_state": {"method": "r²SCAN", "program": "dft", "energy_above_hull_meV_per_atom": 78, "magnetic_order": "none"}, "notes_on_the_results": {"notes": ["The free electrons' plasma energy is 3.18 eV (2.5 across c and 4.2 along c). The plasmon is given for light polarised along c, where the crystal conducts best. That polarisation's ε₁ first rises through zero at 0.90 eV, but with an ε₂ of 31 that is too damped to count as a plasmon. The lowest zero that is sharp, or has little loss, is the plasmon at 11.98 eV.", "Up to 8 eV, the mean ε₂ of the transitions between bands has a local peak of 57 at 0.9 eV. For light polarised along c, the ε₂ of the transitions between bands is already over 1 at 0.3 eV, the lowest energy that is looked at, so no onset is given. A clear window, in which it stays under 1 just above the plasmon, is looked for only where the plasmon lies under 5 eV.", "At 633 nm, depending on the polarisation, it reflects 62% across c and 58% along c, a contrast of 4 points.", "The absorption of a small sphere of it in water has no strong, clear peak between 0.5 and 5 eV, but rises to 100 μm² per μm³ by 5 eV. The sphere's plasmon needs ε₁ near −3.5 and a small ε₂.", "From 2.73 eV to 3.70 eV, ε₁ is negative for one polarisation and positive for another, and that is the widest of several such stretches. But to count as hyperbolic it has to be larger in size than ε₂ in both, and no such range is 0.05 eV wide. Within that stretch it comes nearest at 3.00 eV, where ε is −3.6 + 9.4i across c and 3.3 + 8.7i along c.", "The remaining notes are on the crystal's structure and ground state.", "Another structure of this formula, one from Alexandria in space group C2/m, lies 42 meV per atom below the crystal."]}, "run_times": {"this_property": ["r²SCAN single point with independent-particle optics (8 atoms, 396 k-points, 151 bands, k·p interpolation between the k-points): 2.3 min on 4 vCPUs (Intel Xeon)."]}}